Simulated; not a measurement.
{"material": "amorphous Zr₀.₇Ta₀.₃O₂.₁₅ on Si₃Ge", "family": "amorphous insulators on silicon, germanium and other cubic channels", "design": {"channel": "Si3Ge", "host": "Zr", "guest": "Ta", "share": 0.3, "nitrogen": 0}, "what": "one periodic stack of amorphous Zr₀.₇Ta₀.₃O₂.₁₅ and Si₃Ge(001), with two interfaces", "formula": "Ta10Zr24Ge24O89Si64", "method": "A stack is periodic, with two abrupt interfaces on Si₃Ge(001), and has no native oxide, interlayer, hydrogen or fixed charge. The insulator has just enough extra anions to take the electrons of the faces' cut bonds. The channel is an unstrained, ordered cell of eight atoms, and not a random alloy. The insulator was melted and quenched between the faces by the learned potential PET-MAD, with every mass set to 25 u, under restraints that keep the channel whole, its back bonds free of anions, the anions apart and the film unpolarised. Then r²SCAN relaxed it for up to about eight steps at one k-point, with the channel's inner planes held, and lined up the two sides by the potentials at their atoms. The insulator's edges are medians over 6 cells of the glass alone, which PET-MAD quenched and r²SCAN relaxed. They are from PBE0 with 1/ε∞ of exact exchange, in one snapshot of PET-MAD's zero-point and 300 K vibrations. The channel's edges are HSE06's at r²SCAN's lattice, with the valence edge raised as spin–orbit coupling raises r²SCAN's. The code is our DFT code, but for the channel's lattice and spin–orbit shift and the glass's ε∞, which are VASP's.", "check_against_measurements": {"summary": "This method failed its check, against internal photoemission from one group on 12 channels and photoemission from seven groups on silicon. Between channels, a change in the insulator's conduction edge over the channel's valence edge was 0.68 eV off (root mean square), where 0.5 was allowed and predicting no change gives 0.70. A change of insulator was 0.69 eV off for electrons, against 0.64, and 0.87 for holes, against 0.92. Without silica, both were about twice as far off as predicting no change. Against internal photoemission, the conduction edges of insulators other than silica lay 0.5 eV too low on silicon, on average, and 0.5 eV too high on germanium. Barriers for holes were 0.7 eV too high on average, and Al₂O₃'s and HfO₂'s on silicon 0.9 to 2.3 eV too high. Nine of the alloy channels weren't compared, SiGe among them. The channel's gap, which the barrier for electrons subtracts, is unchecked, as are the density, the permittivity and the bonds.", "properties": {}}, "caveats": ["The potential feels no long-range field, and it sets where the ions near the interface end up, and so the interface's dipole. Melting eight pairs again in r²SCAN moved their mean barriers by up to 0.7 eV, and the standard errors leave that out.", "A stack has a gap if r²SCAN gives it over 0.3 eV at its one k-point. The others are averaged in, and the mean is unsound if they are the majority.", "By our own rule, a cell is partly crystallised if its cations' strongest Bragg peak is over half a perfect crystal's. Glassy ones have 0.15 to 0.4 of it, and some lie between.", "The hybrid's gaps of these glasses can miss those of real films by about 2 eV either way. Silica's is 9.9 eV against a measured 8.9 (Afanas'ev and Stesmans, 2000)."], "against_photoemission": "This very pair wasn't compared. In the check's ZrO₂ on Si, the insulator's conduction edge over the channel's valence edge is 0.57 eV below the median of 3 series of measurements (whose values span 1.0 eV), and the barrier for holes is 0.30 eV above the median of 3 series of measurements (whose values span 0.6 eV). This design may miss by another amount.", "this_stack": {"electron_barrier_ev": null, "hole_barrier_ev": null, "r2scan_gap_at_one_k_point_ev": 1.122}, "mean_of_all_stacks": {"electron_barrier_ev": null, "hole_barrier_ev": null, "percent_with_a_gap": 90.0}, "partly_crystallised": false, "strongest_bragg_peak_of_the_cations": 0.369, "mean_atom_of_the_channel_faces": {"bonds_to_insulator_anions": 2.0, "bonds_to_insulator_cations": 0.0, "bonds_along_the_face": 0.0, "share_with_under_four_bonds": 0.0}, "largest_force_left_ev_angstrom": 0.066, "quench_ps": 13.8, "structure_from_learned_potential": {"lattice_angstrom": [[10.99, 0.0, 0.0], [0.0, 10.99, 0.0], [0.0, 0.0, 30.426]], "sites_fractional": [["Si", 0.0247, 0.0264, 0.4538], ["Si", 0.2292, 0.2296, 0.456], ["Si", 0.0253, 0.5291, 0.4573], ["Si", 0.2367, 0.7351, 0.4554], ["Si", 0.5207, 0.024, 0.448], ["Si", 0.7285, 0.2273, 0.4523], ["Si", 0.5456, 0.5168, 0.4587], ["Si", 0.7387, 0.7327, 0.4497], ["Ge", 0.1219, 0.3757, 0.4118], ["Si", 0.3746, 0.1335, 0.4078], ["Ge", 0.1276, 0.8759, 0.4098], ["Si", 0.3854, 0.623, 0.4144], ["Ge", 0.6276, 0.3736, 0.4073], ["Si", 0.8799, 0.1295, 0.4091], ["Ge", 0.6264, 0.8753, 0.4064], ["Si", 0.885, 0.6272, 0.4081], ["Si", 0.0006, 0.2538, 0.3628], ["Ge", 0.253, 0.0024, 0.3622], ["Si", 0.0021, 0.7536, 0.362], ["Ge", 0.2554, 0.5005, 0.3651], ["Si", 0.4988, 0.253, 0.3614], ["Ge", 0.7559, 0.0028, 0.3617], ["Si", 0.498, 0.7471, 0.3631], ["Ge", 0.7561, 0.5024, 0.362], ["Si", 0.1236, 0.1264, 0.3161], ["Si", 0.3764, 0.3736, 0.3161], ["Si", 0.1236, 0.6264, 0.3161], ["Si", 0.3764, 0.8736, 0.3161], ["Si", 0.6236, 0.1264, 0.3161], ["Si", 0.8764, 0.3736, 0.3161], ["Si", 0.6236, 0.6264, 0.3161], ["Si", 0.8764, 0.8736, 0.3161], ["Si", 0.9986, 0.0014, 0.2719], ["Si", 0.2514, 0.2486, 0.2719], ["Si", 0.9986, 0.5014, 0.2719], ["Si", 0.2514, 0.7486, 0.2719], ["Si", 0.4986, 0.0014, 0.2719], ["Si", 0.7514, 0.2486, 0.2719], ["Si", 0.4986, 0.5014, 0.2719], ["Si", 0.7514, 0.7486, 0.2719], ["Ge", 0.1236, 0.3736, 0.2268], ["Si", 0.3764, 0.1264, 0.2268], ["Ge", 0.1236, 0.8736, 0.2268], ["Si", 0.3764, 0.6264, 0.2268], ["Ge", 0.6236, 0.3736, 0.2268], ["Si", 0.8764, 0.1264, 0.2268], ["Ge", 0.6236, 0.8736, 0.2268], ["Si", 0.8764, 0.6264, 0.2268], ["Si", 0.9986, 0.2486, 0.1806], ["Ge", 0.2514, 0.0014, 0.1806], ["Si", 0.9986, 0.7486, 0.1806], ["Ge", 0.2514, 0.5014, 0.1806], ["Si", 0.4986, 0.2486, 0.1806], ["Ge", 0.7514, 0.0014, 0.1806], ["Si", 0.4986, 0.7486, 0.1806], ["Ge", 0.7514, 0.5014, 0.1806], ["Si", 0.1236, 0.1264, 0.1355], ["Si", 0.3764, 0.3736, 0.1355], ["Si", 0.1236, 0.6264, 0.1355], ["Si", 0.3764, 0.8736, 0.1355], ["Si", 0.6236, 0.1264, 0.1355], ["Si", 0.8764, 0.3736, 0.1355], ["Si", 0.6236, 0.6264, 0.1355], ["Si", 0.8764, 0.8736, 0.1355], ["Si", 0.9989, 0.0065, 0.0905], ["Si", 0.2541, 0.245, 0.0894], ["Si", 0.0056, 0.5, 0.0939], ["Si", 0.2522, 0.7506, 0.0872], ["Si", 0.4966, 0.0033, 0.0906], ["Si", 0.743, 0.254, 0.0909], ["Si", 0.5009, 0.5034, 0.0893], ["Si", 0.7475, 0.7485, 0.094], ["Ge", 0.1293, 0.3788, 0.0472], ["Si", 0.3866, 0.1316, 0.0413], ["Ge", 0.1271, 0.8888, 0.0423], ["Si", 0.3869, 0.629, 0.041], ["Ge", 0.6247, 0.38, 0.0419], ["Si", 0.8719, 0.1356, 0.0476], ["Ge", 0.6152, 0.8641, 0.0488], ["Si", 0.8843, 0.6321, 0.0543], ["Si", 0.9699, 0.2894, 0.0069], ["Ge", 0.2744, 0.9981, 0.9892], ["Si", 0.9793, 0.7684, 0.0072], ["Ge", 0.2813, 0.4767, 0.9979], ["Si", 0.4974, 0.2647, 0.993], ["Ge", 0.7674, 0.9715, 0.0081], ["Si", 0.4848, 0.7743, 0.9928], ["Ge", 0.7737, 0.5125, 0.0034], ["O", 0.0933, 0.4869, 0.6349], ["Zr", 0.2616, 0.729, 0.5656], ["O", 0.6574, 0.221, 0.8619], ["Zr", 0.2979, 0.1214, 0.8626], ["O", 0.5361, 0.7673, 0.9419], ["O", 0.5458, 0.3666, 0.6792], ["O", 0.0624, 0.9412, 0.7979], ["O", 0.0474, 0.1379, 0.7272], ["O", 0.401, 0.9089, 0.6805], ["O", 0.3134, 0.6274, 0.6864], ["Zr", 0.5307, 0.0465, 0.5502], ["O", 0.4924, 0.3804, 0.7674], ["O", 0.4401, 0.7656, 0.8461], ["O", 0.0864, 0.0688, 0.879], ["O", 0.6005, 0.1556, 0.7299], ["O", 0.273, 0.7878, 0.5036], ["O", 0.5575, 0.4546, 0.5072], ["O", 0.7662, 0.2842, 0.4994], ["O", 0.1314, 0.1208, 0.4698], ["O", 0.4502, 0.1451, 0.6514], ["O", 0.8605, 0.1611, 0.8945], ["Zr", 0.0708, 0.4638, 0.8089], ["Zr", 0.5588, 0.3725, 0.8371], ["O", 0.8675, 0.654, 0.8924], ["Zr", 0.3815, 0.8615, 0.8995], ["O", 0.0923, 0.6958, 0.6993], ["O", 0.7366, 0.71, 0.786], ["Ta", 0.8277, 0.2585, 0.8366], ["Zr", 0.0647, 0.6714, 0.9044], ["Zr", 0.1765, 0.7997, 0.8198], ["O", 0.3555, 0.1104, 0.744], ["O", 0.2019, 0.1681, 0.8052], ["Zr", 0.3381, 0.999, 0.6253], ["O", 0.252, 0.8546, 0.757], ["Ta", 0.5556, 0.7332, 0.803], ["O", 0.7063, 0.3145, 0.791], ["Ta", 0.4922, 0.2927, 0.6262], ["O", 0.5858, 0.4636, 0.601], ["O", 0.4803, 0.926, 0.5917], ["O", 0.3186, 0.411, 0.7132], ["O", 0.6863, 0.9651, 0.958], ["O", 0.7304, 0.6243, 0.9653], ["O", 0.1716, 0.9836, 0.6879], ["Zr", 0.0378, 0.2213, 0.906], ["O", 0.8272, 0.7459, 0.6899], ["O", 0.3887, 0.3591, 0.9787], ["O", 0.8031, 0.2828, 0.7075], ["O", 0.9647, 0.98, 0.5014], ["Ta", 0.7702, 0.5921, 0.8427], ["O", 0.2541, 0.4164, 0.8195], ["O", 0.4559, 0.6515, 0.7632], ["O", 0.7877, 0.9289, 0.8853], ["O", 0.3655, 0.1136, 0.5681], ["O", 0.543, 0.6365, 0.6686], ["Zr", 0.1511, 0.5217, 0.6923], ["Ta", 0.0502, 0.0921, 0.6619], ["O", 0.3446, 0.3496, 0.605], ["Zr", 0.688, 0.3819, 0.5471], ["O", 0.365, 0.8578, 0.9798], ["O", 0.2325, 0.7463, 0.889], ["O", 0.8576, 0.1041, 0.8121], ["Zr", 0.3169, 0.2966, 0.771], ["Zr", 0.009, 0.4785, 0.5728], ["O", 0.4734, 0.9722, 0.4949], ["O", 0.6816, 0.5056, 0.7277], ["O", 0.8714, 0.8538, 0.985], ["Zr", 0.1836, 0.0327, 0.7583], ["O", 0.9313, 0.3181, 0.7837], ["Zr", 0.2336, 0.2478, 0.5661], ["O", 0.6634, 0.9413, 0.6757], ["Ta", 0.5696, 0.6331, 0.6109], ["Ta", 0.8441, 0.9048, 0.536], ["O", 0.1303, 0.62, 0.563], ["Zr", 0.5105, 0.9984, 0.722], ["Zr", 0.9408, 0.9825, 0.852], ["O", 0.6379, 0.6326, 0.4639], ["O", 0.8833, 0.3938, 0.9845], ["O", 0.2843, 0.0215, 0.9309], ["O", 0.0418, 0.2097, 0.9708], ["O", 0.8244, 0.4626, 0.5752], ["O", 0.1333, 0.6352, 0.7966], ["O", 0.1338, 0.6299, 0.4623], ["O", 0.8969, 0.8532, 0.5896], ["O", 0.625, 0.1232, 0.4658], ["O", 0.2782, 0.2791, 0.503], ["Zr", 0.7295, 0.7749, 0.9234], ["O", 0.6631, 0.7266, 0.8655], ["O", 0.0423, 0.6927, 0.9685], ["Zr", 0.4587, 0.5279, 0.7159], ["O", 0.6928, 0.7528, 0.6078], ["O", 0.2904, 0.9476, 0.8443], ["O", 0.071, 0.314, 0.5647], ["O", 0.2236, 0.2687, 0.8989], ["O", 0.023, 0.8101, 0.8625], ["O", 0.7894, 0.7832, 0.4979], ["O", 0.9123, 0.9955, 0.6553], ["Zr", 0.2823, 0.4386, 0.888], ["O", 0.4272, 0.6622, 0.5806], ["O", 0.5951, 0.2327, 0.5784], ["O", 0.2322, 0.5243, 0.9458], ["O", 0.603, 0.5528, 0.8201], ["O", 0.238, 0.8385, 0.6183], ["O", 0.5519, 0.8847, 0.7703], ["O", 0.7528, 0.4295, 0.8625], ["O", 0.7204, 0.0074, 0.5495], ["O", 0.458, 0.445, 0.8845], ["O", 0.4163, 0.237, 0.8317], ["Ta", 0.7871, 0.861, 0.6489], ["O", 0.5719, 0.1961, 0.9548], ["Zr", 0.6532, 0.084, 0.9065], ["Zr", 0.8219, 0.6098, 0.7367], ["Zr", 0.2383, 0.7943, 0.693], ["O", 0.9781, 0.493, 0.5047], ["O", 0.107, 0.5185, 0.8742], ["O", 0.8973, 0.5568, 0.8003], ["O", 0.9523, 0.4855, 0.7133], ["Ta", 0.9695, 0.3085, 0.7233], ["O", 0.498, 0.0099, 0.8882], ["Ta", 0.6506, 0.3149, 0.7325], ["O", 0.1286, 0.3776, 0.747], ["O", 0.9804, 0.3365, 0.8589], ["O", 0.1684, 0.1083, 0.6144], ["O", 0.0083, 0.2573, 0.6611]]}, "structure_after_r2scan": {"lattice_angstrom": [[10.99, 0.0, 0.0], [0.0, 10.99, 0.0], [0.0, 0.0, 30.426]], "sites_fractional": [["Si", 0.0208, 0.0242, 0.4532], ["Si", 0.2273, 0.2261, 0.4542], ["Si", 0.0194, 0.5244, 0.4546], ["Si", 0.2311, 0.7286, 0.4541], ["Si", 0.5189, 0.0217, 0.4458], ["Si", 0.7271, 0.2248, 0.4498], ["Si", 0.5412, 0.5137, 0.4556], ["Si", 0.735, 0.7287, 0.4473], ["Ge", 0.1198, 0.3723, 0.4109], ["Si", 0.3727, 0.1309, 0.4069], ["Ge", 0.1239, 0.873, 0.4099], ["Si", 0.3823, 0.6213, 0.4138], ["Ge", 0.6262, 0.3715, 0.4056], ["Si", 0.8791, 0.1273, 0.4083], ["Ge", 0.6244, 0.8728, 0.4054], ["Si", 0.8826, 0.6259, 0.4067], ["Si", 0.9994, 0.2514, 0.3618], ["Ge", 0.2503, 0.0002, 0.3618], ["Si", 0.0004, 0.7521, 0.3612], ["Ge", 0.2535, 0.4995, 0.3643], ["Si", 0.4969, 0.2507, 0.3605], ["Ge", 0.7546, 0.0015, 0.361], ["Si", 0.4958, 0.7448, 0.3623], ["Ge", 0.7546, 0.5016, 0.3608], ["Si", 0.1236, 0.1264, 0.3161], ["Si", 0.3764, 0.3736, 0.3161], ["Si", 0.1236, 0.6264, 0.3161], ["Si", 0.3764, 0.8736, 0.3161], ["Si", 0.6236, 0.1264, 0.3161], ["Si", 0.8764, 0.3736, 0.3161], ["Si", 0.6236, 0.6264, 0.3161], ["Si", 0.8764, 0.8736, 0.3161], ["Si", 0.9986, 0.0014, 0.2719], ["Si", 0.2514, 0.2486, 0.2719], ["Si", 0.9986, 0.5014, 0.2719], ["Si", 0.2514, 0.7486, 0.2719], ["Si", 0.4986, 0.0014, 0.2719], ["Si", 0.7514, 0.2486, 0.2719], ["Si", 0.4986, 0.5014, 0.2719], ["Si", 0.7514, 0.7486, 0.2719], ["Ge", 0.1236, 0.3736, 0.2268], ["Si", 0.3764, 0.1264, 0.2268], ["Ge", 0.1236, 0.8736, 0.2268], ["Si", 0.3764, 0.6264, 0.2268], ["Ge", 0.6236, 0.3736, 0.2268], ["Si", 0.8764, 0.1264, 0.2268], ["Ge", 0.6236, 0.8736, 0.2268], ["Si", 0.8764, 0.6264, 0.2268], ["Si", 0.9986, 0.2486, 0.1806], ["Ge", 0.2514, 0.0014, 0.1806], ["Si", 0.9986, 0.7486, 0.1806], ["Ge", 0.2514, 0.5014, 0.1806], ["Si", 0.4986, 0.2486, 0.1806], ["Ge", 0.7514, 0.0014, 0.1806], ["Si", 0.4986, 0.7486, 0.1806], ["Ge", 0.7514, 0.5014, 0.1806], ["Si", 0.1236, 0.1264, 0.1355], ["Si", 0.3764, 0.3736, 0.1355], ["Si", 0.1236, 0.6264, 0.1355], ["Si", 0.3764, 0.8736, 0.1355], ["Si", 0.6236, 0.1264, 0.1355], ["Si", 0.8764, 0.3736, 0.1355], ["Si", 0.6236, 0.6264, 0.1355], ["Si", 0.8764, 0.8736, 0.1355], ["Si", 0.9996, 0.0048, 0.0901], ["Si", 0.2527, 0.2446, 0.0893], ["Si", 0.0059, 0.4994, 0.0935], ["Si", 0.2513, 0.7506, 0.0873], ["Si", 0.497, 0.0009, 0.0902], ["Si", 0.7427, 0.2527, 0.0907], ["Si", 0.5013, 0.5014, 0.0891], ["Si", 0.7476, 0.7466, 0.0938], ["Ge", 0.1255, 0.3751, 0.046], ["Si", 0.3834, 0.1279, 0.0411], ["Ge", 0.1241, 0.8845, 0.0411], ["Si", 0.3824, 0.6247, 0.0411], ["Ge", 0.6229, 0.3767, 0.0407], ["Si", 0.8686, 0.1308, 0.0473], ["Ge", 0.6137, 0.8601, 0.0478], ["Si", 0.8822, 0.6284, 0.0534], ["Si", 0.9657, 0.2833, 0.0066], ["Ge", 0.2709, 0.9931, 0.9893], ["Si", 0.9754, 0.7645, 0.0062], ["Ge", 0.2773, 0.4726, 0.9975], ["Si", 0.491, 0.2609, 0.9933], ["Ge", 0.7647, 0.967, 0.0073], ["Si", 0.48, 0.768, 0.9932], ["Ge", 0.7735, 0.5074, 0.0028], ["O", 0.0803, 0.4756, 0.6319], ["Zr", 0.2466, 0.7196, 0.5644], ["O", 0.64, 0.2117, 0.8607], ["Zr", 0.2723, 0.1152, 0.8612], ["O", 0.5284, 0.7547, 0.942], ["O", 0.5236, 0.3557, 0.6774], ["O", 0.0482, 0.9344, 0.7972], ["O", 0.0296, 0.1321, 0.7245], ["O", 0.3792, 0.9012, 0.679], ["O", 0.2938, 0.618, 0.6844], ["Zr", 0.515, 0.0348, 0.55], ["O", 0.4734, 0.3703, 0.7656], ["O", 0.4205, 0.7576, 0.8443], ["O", 0.0724, 0.0676, 0.8774], ["O", 0.5799, 0.145, 0.7256], ["O", 0.2646, 0.7807, 0.5029], ["O", 0.5503, 0.4508, 0.5044], ["O", 0.7614, 0.2797, 0.4977], ["O", 0.1287, 0.1181, 0.4682], ["O", 0.4346, 0.1324, 0.6473], ["O", 0.8449, 0.1517, 0.8927], ["Zr", 0.053, 0.4567, 0.8088], ["Zr", 0.5411, 0.362, 0.8352], ["O", 0.8541, 0.6461, 0.888], ["Zr", 0.3705, 0.8538, 0.9004], ["O", 0.0728, 0.6838, 0.6985], ["O", 0.7178, 0.6984, 0.7838], ["Ta", 0.809, 0.2467, 0.8342], ["Zr", 0.0514, 0.6634, 0.9029], ["Zr", 0.165, 0.7941, 0.82], ["O", 0.3344, 0.1026, 0.7416], ["O", 0.1816, 0.1597, 0.8031], ["Zr", 0.3166, 0.9885, 0.6231], ["O", 0.2329, 0.8458, 0.7556], ["Ta", 0.5363, 0.7233, 0.802], ["O", 0.6842, 0.2978, 0.7887], ["Ta", 0.4756, 0.2824, 0.6236], ["O", 0.5705, 0.4495, 0.5989], ["O", 0.457, 0.9111, 0.5895], ["O", 0.2981, 0.4008, 0.7118], ["O", 0.6812, 0.9601, 0.9575], ["O", 0.7296, 0.6165, 0.963], ["O", 0.1476, 0.9718, 0.6865], ["Zr", 0.0189, 0.2185, 0.9053], ["O", 0.8072, 0.7356, 0.6872], ["O", 0.3832, 0.3553, 0.9777], ["O", 0.7813, 0.2743, 0.7048], ["O", 0.9592, 0.9793, 0.5007], ["Ta", 0.7536, 0.5834, 0.8397], ["O", 0.2356, 0.4078, 0.818], ["O", 0.437, 0.6418, 0.7615], ["O", 0.7773, 0.9175, 0.884], ["O", 0.3442, 0.0992, 0.5651], ["O", 0.5228, 0.6221, 0.6657], ["Zr", 0.1322, 0.5104, 0.69], ["Ta", 0.0287, 0.0829, 0.6599], ["O", 0.3284, 0.3387, 0.6026], ["Zr", 0.6746, 0.371, 0.5446], ["O", 0.3622, 0.8536, 0.9784], ["O", 0.2194, 0.7358, 0.888], ["O", 0.839, 0.0922, 0.8105], ["Zr", 0.2976, 0.2875, 0.77], ["Zr", 0.9938, 0.4702, 0.5692], ["O", 0.4688, 0.9699, 0.4925], ["O", 0.6613, 0.4947, 0.7255], ["O", 0.8691, 0.8517, 0.9839], ["Zr", 0.1634, 0.0243, 0.7558], ["O", 0.906, 0.3088, 0.7808], ["Zr", 0.2182, 0.2381, 0.5632], ["O", 0.6414, 0.9291, 0.6724], ["Ta", 0.5527, 0.6194, 0.6082], ["Ta", 0.8341, 0.9026, 0.5336], ["O", 0.1145, 0.6124, 0.5605], ["Zr", 0.491, 0.9877, 0.7201], ["Zr", 0.9271, 0.9747, 0.8514], ["O", 0.6356, 0.6276, 0.4616], ["O", 0.8804, 0.3874, 0.9825], ["O", 0.2719, 0.0121, 0.9303], ["O", 0.0331, 0.2029, 0.9693], ["O", 0.8093, 0.4561, 0.5725], ["O", 0.1154, 0.6289, 0.7994], ["O", 0.1301, 0.6221, 0.4615], ["O", 0.8786, 0.8446, 0.5872], ["O", 0.6226, 0.1216, 0.4616], ["O", 0.2733, 0.2761, 0.5016], ["Zr", 0.7176, 0.7656, 0.9217], ["O", 0.6467, 0.7173, 0.8636], ["O", 0.0339, 0.6885, 0.9664], ["Zr", 0.4387, 0.5186, 0.7143], ["O", 0.6749, 0.741, 0.6056], ["O", 0.2774, 0.9406, 0.845], ["O", 0.0564, 0.3059, 0.56], ["O", 0.205, 0.2634, 0.898], ["O", 0.0126, 0.8074, 0.8628], ["O", 0.7854, 0.7795, 0.4954], ["O", 0.8904, 0.9864, 0.653], ["Zr", 0.2677, 0.4319, 0.8876], ["O", 0.4089, 0.6455, 0.5786], ["O", 0.5773, 0.2212, 0.5753], ["O", 0.2258, 0.5179, 0.945], ["O", 0.5844, 0.543, 0.8183], ["O", 0.2182, 0.8283, 0.6172], ["O", 0.5331, 0.8738, 0.7685], ["O", 0.737, 0.42, 0.8586], ["O", 0.7038, 0.9988, 0.5465], ["O", 0.4432, 0.4359, 0.8825], ["O", 0.3962, 0.2268, 0.8302], ["Ta", 0.767, 0.8503, 0.6462], ["O", 0.5615, 0.1918, 0.9537], ["Zr", 0.6413, 0.0775, 0.9071], ["Zr", 0.8026, 0.5995, 0.734], ["Zr", 0.2176, 0.7841, 0.6918], ["O", 0.9669, 0.487, 0.5014], ["O", 0.0893, 0.5049, 0.8749], ["O", 0.8804, 0.5477, 0.7968], ["O", 0.9296, 0.4753, 0.7087], ["Ta", 0.9474, 0.3011, 0.721], ["O", 0.4954, 0.9885, 0.8892], ["Ta", 0.6294, 0.3043, 0.7304], ["O", 0.1051, 0.3738, 0.7457], ["O", 0.9621, 0.3262, 0.8555], ["O", 0.1489, 0.0998, 0.613], ["O", 0.9847, 0.2474, 0.6587]]}, "definitions": "The barrier for holes is the channel's valence edge less the insulator's, and that for electrons is the insulator's conduction edge less the channel's. By our own rule, the glass's valence edge passes over one filled level for every 20 anions, which in oxides usually puts it 0.2 to 0.7 eV under the highest, and with nitrogen can put it further. Its conduction edge passes over up to as many empty levels that are spread over fewer than ten atoms.", "notes_on_the_results": {"why_null": "On silicon, melts by this potential put the conduction edges of Al₂O₃, AlN and ZrO₂ 0.9 to 1.7 eV below those from internal photoemission. Si₃Ge wasn't compared, but its faces are mostly silicon, so its barriers are left null too where the cations are mostly Al or mostly Zr."}, "run_times": ["r²SCAN and HSE06 on the channel's crystal in our DFT code (8 atoms): 120 s on 16 vCPUs (Intel Xeon).", "melt, quench and vibrations of the glass with PET-MAD, 6 runs (104 atoms): 2,234 to 3,612 s each on 4 vCPUs (AMD EPYC).", "r²SCAN relaxation of the glass in our DFT code, 6 runs (104 atoms): 154 to 640 s each on 16 vCPUs (AMD EPYC, Intel Xeon).", "levels of the glass in our DFT code, once with HSE06 and twice with dielectric-dependent PBE0, 6 runs (104 atoms): 223 to 588 s each on 16 vCPUs (AMD EPYC, Intel Xeon).", "melt and quench of the insulator on the channel with PET-MAD, 10 runs (211 atoms): 660 to 1,141 s each on 16 vCPUs (AMD EPYC, Intel Xeon).", "r²SCAN relaxation of the stack in our DFT code, 10 runs (211 atoms): 143 to 467 s each on 16 vCPUs (Intel Xeon)."]}